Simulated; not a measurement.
{"formula": "Sr2LaRhO6", "space_group": "P2_1/c", "property": "band gap", "method": {"name": "HSE06, without phonons or spin–orbit coupling", "program": "dft", "known_error": "In our one test on a magnet of a 4d or 5d metal HSE06's gap was about 2 eV wider than the measured one, and in 44 magnetic insulators of 3d metals it missed by 0.7 eV on average."}, "notes": ["The least direct gap is taken within one spin.", "HSE06's band edges were sought on its k-mesh, at points where the ground state's bands lie at or near their edges, and where its own levels pointed to a narrower gap. So a place that symmetry doesn't fix is usually taken from those bands, and is only rough.", "Coordinates of k are in the reciprocal axes of the conventional cell.", "The remaining notes are on the crystal's structure and ground state.", "Without a U, r²SCAN can turn an insulating oxide or halide with moments into a metal.", "r²SCAN can give a metal moments that are too large, or that the real one lacks, and can choose the wrong order."], "caution": "Some of these results are doubtful; see the notes after them.", "values": {"band_gap_eV": 1.13, "gap_type": "indirect", "valence_top_at": "zone-boundary point k = (0.5, 0.5, 0)", "conduction_bottom_at": "Γ", "least_direct_gap_eV": 1.3, "least_direct_gap_at": "near k = (0.4, 0.5, −0.25)"}, "structure": {"cell": {"a": 5.871, "b": 5.978, "c": 10.086, "beta": 124.35}, "sites": [["Sr", "4e", 0.2674, 0.0465, 0.7521], ["La", "2a", 0, 0, 0], ["Rh", "2d", 0.5, 0, 0.5], ["O", "4e", 0.1845, 0.0287, 0.2765], ["O", "4e", 0.2812, 0.6898, 0.0471], ["O", "4e", 0.3694, 0.2314, 0.0531]], "relaxed_in": "r²SCAN", "starting_structure": "a calculated one from the Alexandria database"}, "ground_state": {"method": "r²SCAN", "program": "dft", "energy_above_hull_meV_per_atom": 47, "band_gap_eV": 0.0, "magnetic_order": "ferromagnetic"}, "notes_on_the_results": {"notes": ["Both edges belong to the minority spin.", "HSE06 can hold up moments and open a false gap in a compound of a 4d or 5d metal that is really a metal, as many ruthenates and molybdates are.", "The structure was relaxed as a metal's, since r²SCAN leaves it no gap.", "The remaining notes are on the crystal's structure and ground state.", "The ground state leaves out spin–orbit coupling, which is strong on Rh, and can change or remove the moments, and with them the order and any gap."]}, "run_times": {"this_property": ["HSE06 single point with band energies (20 atoms, 60 k-points, bands at 12 k-points, spin-polarised): 3.2 min on 16 vCPUs (AMD EPYC)."]}}